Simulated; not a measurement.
{"formula": "Mg2Pd3Ag2", "space_group": "R-3m", "property": "relaxed structure and formation energy", "method": {"name": "r²SCAN", "program": "dft", "known_error": "On alloys and other crystals with few anions or none in our tests, it missed measured formation enthalpies by 0.05 eV per atom and volumes by 1.5% on average. Its competing phases and elements may have used any of our builds. Put on one zero, their energies agreed within 0.13 meV per atom in nine of ten, but about one magnetic run in fifty ended in another state."}, "notes": ["A learned potential took the relaxation's first steps, and DFT finished it. No distortion of lower symmetry was looked for, except any that an order of spins or orbitals brings, so the crystal may be unstable against one.", "The hull is built from a list of measured and predicted phases of these elements, in the same method. Most of those were relaxed by a learned potential and then loosely by DFT, which in a few left the potential's cell as it was.", "In our tests the cohesive energies of 22 transition metals missed by 0.4 eV per atom on average, and a compound carries its elements' errors in proportion.", "The states at the Fermi level are averaged over about 0.1 eV.", "A label such as Pd1 counts that element's sites, in the structure's order.", "The formation energy is relative to hcp Mg, fcc Pd (ferromagnetic in r²SCAN, unlike the real metal; the moments lower that metal by about 10 meV per Pd atom) and fcc Ag.", "Our list of phases has no other structure of this formula, so none was compared."], "values": {"formation_energy_eV_per_atom": -0.371, "energy_above_hull_meV_per_atom": 94, "cohesive_energy_eV_per_atom": 3.44, "band_gap_eV": 0.0, "states_at_fermi_level_per_eV_per_atom": 0.27, "unenhanced_sommerfeld_coefficient_mJ_per_K2_per_mol_of_atoms": 0.65, "density_g_per_cm3": 8.14, "volume_Å3_per_atom": 17.01, "magnetic_order": "none", "dimensions_of_bonding": 3, "is_polar": false, "nearest_neighbours_Å": {"Mg–Pd": 2.58, "Pd–Ag": 2.72}, "neighbours": {"Mg": "7 Pd (3 at 2.58, 1 at 2.67 and 3 at 2.84 Å) and 3 Ag at 3.00 Å", "Pd1": "2 Ag at 2.77 Å, 6 Mg at 2.84 Å and 6 Pd at 2.95 Å", "Pd2": "4 Mg (3 at 2.58 and 1 at 2.67 Å), 4 Ag (1 at 2.72 and 3 at 2.88 Å) and 3 Pd at 2.95 Å", "Ag": "5 Pd (1 at 2.72, 1 at 2.77 and 3 at 2.88 Å), 3 Ag at 2.93 Å and 3 Mg at 3.00 Å"}, "shortest_distances_of_other_pairs_Å": {"Mg–Mg": 3.54}, "lowest_mixture_of_other_formulas": [{"formula": "Mg2Pd3", "space_group": "C2/m", "share_of_atoms": 0.714, "formation_energy_eV_per_atom": -0.652, "structure_is_by_analogy": true}, {"formula": "Ag", "share_of_atoms": 0.286}], "energy_above_that_mixture_meV_per_atom": 94}, "structure": {"cell": {"a": 4.451, "c": 20.815}, "sites": [["Mg", "6c", 0, 0, 0.3917], ["Pd", "3a", 0, 0, 0], ["Pd", "6c", 0, 0, 0.2635], ["Ag", "6c", 0, 0, 0.1328]], "relaxed_in": "r²SCAN", "before_relaxation": {"source": "a calculated one from the Alexandria database", "space_group": "R-3m", "cell": {"a": 4.514, "c": 20.276}, "sites": [["Mg", "6c", 0, 0, 0.4077], ["Pd", "3a", 0, 0, 0], ["Pd", "6c", 0, 0, 0.2749], ["Ag", "6c", 0, 0, 0.1366]]}}, "notes_on_the_results": {"notes": ["No lower state came from starting with parallel spins."]}, "run_times": {"relaxation_and_ground_state": ["The learned potential PET-MAD, first guess at the structure, which DFT may not use (7 atoms): 12 s on 4 vCPUs (AMD EPYC).", "r²SCAN single point, 5 runs (7 atoms): from 6 s (256 k-points, light settings) to 13 s (864 k-points) on 4 vCPUs (AMD EPYC), summing to 45 s.", "r²SCAN relaxation (7 atoms, 338 k-points, 9 steps): 25 s on 4 vCPUs (AMD EPYC).", "r²SCAN relaxation (7 atoms, 864 k-points, 7 steps): 11 s on 16 vCPUs (AMD EPYC).", "r²SCAN single point with band energies (7 atoms, 392 k-points, bands at 213 k-points): 41 s on 4 vCPUs (Intel Xeon).", "Together these used 11 vCPU-minutes."]}}